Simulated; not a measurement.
{"formula": "AlSiTe", "space_group": "R-3m", "property": "phonon spectrum", "method": {"name": "harmonic phonons by finite displacements in r²SCAN+rVV10", "program": "The DFT code for the forces and phonopy 4.13 for the interpolation, with our own scripts for the force constants and sums", "known_error": "In our tests of r²SCAN on insulators without moments, the highest optical frequency at Γ, without any longitudinal shift, was typically 1.3% from the measured one (91 crystals) and the entropy at 298 K 1.2% (62), with nine in ten within about 6 and 4%, but one soft polar mode was 30% too low."}, "notes": ["The force constants are from frozen waves at 8 distinct wavevectors, on a superlattice that is at least 15 Å across.", "The LO–TO splitting is from Born charges and ε∞ found by perturbation theory with r²SCAN.", "The sums over the modes are given whether or not the crystal survives to each temperature, and leave out anharmonicity and thermal expansion.", "An instability between the calculated wavevectors could be missed, as could a weak one to a uniform strain.", "The Debye temperature is that of a Debye spectrum with the same mean frequency, and can lie far from the usual one, which rests on the sound waves.", "The dispersion's lines are in the reciprocal axes of the conventional cell, and run from Γ up to the wave that doubles the primitive cell. A point with * is interpolated, which is least sure for the lowest branches, and can make a real mode imaginary. At ζ = 0 the longitudinal modes have their shift for that direction.", "Wavevectors q are in the reciprocal axes of the conventional cell.", "The values leave out spin–orbit coupling.", "The remaining notes are on the crystal's structure and ground state.", "Without spin–orbit coupling, a narrow gap in r²SCAN+rVV10 of a compound of Sb, Te, Hg or Tl can be too wide as well as too narrow."], "values": {"has_imaginary_modes": false, "highest_frequency_cm-1": 487, "optical_frequencies_at_gamma_cm-1": [46, 46, 85, 87, 87, 196, 273, 273, 275, 275, 324, 443, 449, 449, 487], "frequencies_at_zone_boundary_cm-1": {"q = (0, 0, 3/2)": [18, 18, 32, 42, 42, 78, 87, 87, 197, 273, 273, 275, 275, 324, 449, 449, 450, 487], "q = (1/2, 0, 1/2)": [59, 66, 73, 73, 106, 111, 145, 205, 213, 266, 269, 318, 328, 354, 364, 411, 442, 463], "q = (0, 1/2, 1)": [59, 64, 75, 78, 104, 110, 145, 206, 213, 266, 269, 315, 333, 354, 362, 411, 441, 463]}, "dispersion_cm-1": {"(ζ, 0, 0)": {"ζ = 0": [0, 0, 0, 46, 46, 85, 87, 87, 196, 273, 275, 275, 296, 324, 443, 449, 449, 487], "ζ = 3/8*": [58, 64, 73, 80, 94, 112, 143, 199, 211, 267, 268, 305, 319, 330, 393, 412, 438, 467], "ζ = 3/4": [55, 57, 65, 67, 90, 100, 128, 189, 192, 267, 269, 279, 309, 316, 412, 422, 442, 475], "ζ = 9/8*": [32, 35, 52, 54, 70, 79, 101, 128, 192, 271, 272, 288, 295, 309, 432, 440, 449, 482], "ζ = 3/2": [59, 64, 75, 78, 104, 110, 145, 206, 213, 266, 269, 315, 333, 354, 362, 411, 441, 463]}, "(ζ, ζ, 0)": {"ζ = 0": [0, 0, 0, 46, 46, 85, 87, 87, 196, 273, 275, 275, 296, 324, 443, 449, 449, 487], "ζ = 1/6*": [56, 68, 80, 81, 83, 100, 155, 190, 194, 270, 271, 281, 311, 312, 403, 420, 438, 470], "ζ = 1/4": [68, 71, 82, 101, 104, 107, 192, 198, 207, 273, 275, 298, 308, 314, 365, 414, 439, 457], "ζ = 1/3*": [69, 80, 93, 94, 112, 114, 205, 205, 208, 272, 274, 303, 309, 324, 324, 414, 446, 446], "ζ = 1/2": [59, 64, 75, 78, 104, 110, 145, 206, 213, 266, 269, 315, 333, 354, 362, 411, 441, 463]}, "(0, 0, ζ)": {"ζ = 0": [0, 0, 0, 46, 46, 85, 87, 87, 197, 273, 273, 275, 275, 324, 449, 449, 450, 487], "ζ = 3/8*": [6, 6, 11, 45, 45, 84, 87, 87, 197, 273, 273, 275, 275, 324, 449, 449, 450, 487], "ζ = 3/4*": [12, 12, 22, 44, 44, 82, 87, 87, 197, 273, 273, 275, 275, 324, 449, 449, 450, 487], "ζ = 9/8*": [16, 16, 29, 42, 42, 79, 87, 87, 197, 273, 273, 275, 275, 324, 449, 449, 450, 487], "ζ = 3/2": [18, 18, 32, 42, 42, 78, 87, 87, 197, 273, 273, 275, 275, 324, 449, 449, 450, 487]}}, "density_of_states": {"bin_width_cm-1": 25, "percent_of_modes": [0, 2, 13, 12, 7, 2, 2, 6, 6, 0, 11, 4, 11, 3, 2, 2, 6, 7, 4, 1]}, "mean_frequency_cm-1": 233, "mean_frequency_by_element_cm-1": {"Al": 286, "Si": 306, "Te": 107}, "debye_temperature_of_the_mean_frequency_K": 447, "widest_gap_cm-1": 52, "branch_groups": [{"branches": 9, "range_cm-1": [0, 213], "kinetic_energy_percent": {"Te": 61, "Si": 27, "Al": 13}}, {"branches": 9, "range_cm-1": [265, 487], "kinetic_energy_percent": {"Al": 54, "Si": 40}}], "zero_point_energy_meV_per_atom": 43.3, "vibrational_free_energy_meV_per_atom": {"50 K": 43, "100 K": 39, "200 K": 23, "298 K": -3, "600 K": -122, "1000 K": -339}, "vibrational_entropy_J_per_K_mol_atoms": {"50 K": 3.7, "100 K": 10.0, "200 K": 21.0, "298 K": 29.2, "600 K": 45.5, "1000 K": 58.0}, "isochoric_heat_capacity_J_per_K_mol_atoms": {"50 K": 6.4, "100 K": 12.2, "200 K": 19.2, "298 K": 21.9, "600 K": 24.1, "1000 K": 24.6}, "isochoric_specific_heat_at_298_K_J_per_g_K": 0.36, "mean_on_site_force_constant_N_per_m": {"Al": 148, "Si": 182, "Te": 122}, "rms_displacement_along_one_axis_at_298_K_Å": {"Al": 0.107, "Si": 0.095, "Te": 0.105}, "rms_displacement_along_one_axis_at_0_K_Å": {"Al": 0.054, "Si": 0.051, "Te": 0.04}, "rms_displacement_by_axis_at_298_K_Å": {"Al": {"c": 0.11, "perpendicular to c": 0.105}, "Si": {"c": 0.105, "perpendicular to c": 0.09}, "Te": {"c": 0.117, "perpendicular to c": 0.098}}}, "structure": {"cell": {"a": 3.993, "c": 35.346}, "sites": [["Al", "6c", 0, 0, 0.2458], ["Si", "6c", 0, 0, 0.177], ["Te", "6c", 0, 0, 0.3842]], "relaxed_in": "r²SCAN+rVV10", "starting_structure": "a calculated one, made by putting other elements into a structure from the Materials Project or the Crystallography Open Database and relaxing it with the learned potential PET-OMat"}, "ground_state": {"method": "r²SCAN+rVV10", "program": "dft", "energy_above_hull_meV_per_atom": 0, "magnetic_order": "none"}, "notes_on_the_results": {"notes": ["The optical frequencies at Γ are without the shift of the longitudinal modes, which takes none above the highest.", "The zone's boundary is listed only where a wave doubles the cell. The softest mode there has 69% of its kinetic energy on Te, 16% on Si and 15% on Al, and moves the atoms mostly perpendicular to c."]}, "run_times": {"this_property": ["r²SCAN+rVV10 single point (6 atoms, 256 k-points): 7 s on 4 vCPUs (AMD EPYC).", "r²SCAN+rVV10 single point, 43 runs: from 8 s (6 atoms, 256 k-points) to 31 s (24 atoms, 64 k-points) on 16 vCPUs (AMD EPYC), summing to 14 min.", "r²SCAN DFPT permittivity and Born charges with their ground state (6 atoms, 98 k-points, 392-point k-mesh for the density and further k-points of its own for the field's response): 31 s on 4 vCPUs (Intel Xeon 6975P-C).", "phonopy, phonon spectrum and thermal properties from given force constants (6 atoms): 3 s on 4 vCPUs (Intel Xeon).", "phonopy, phonon density of states from given force constants (6 atoms): 2 s on 4 vCPUs (Intel Xeon).", "phonopy, phonon dispersion from given force constants (6 atoms): 2 s on 4 vCPUs (Intel Xeon).", "Together these used 3.8 vCPU-hours."]}}